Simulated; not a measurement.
{"fragment": "AlH2(Me-amd)", "formula": "AlC4H11N2", "abbreviations": {"Me-amd": "N,N'-dimethylacetamidinate, C4H9N2"}, "face": "RuAl(100)", "about": "Part of a network of reactions for the thermal atomic layer deposition of RuAl on itself. The slab was cut from the crystal at rev-vdW-DF2's lattice (a = 2.993 Å), and is 8.8 Å thick, with its lowest 57% of atoms held and Al outermost. In rev-vdW-DF2 it had the lowest surface energy of 8 endings of 5 low-index faces that aren't polar, each in its smallest cell, at chemical potentials midway between those of the film's equilibria with its two neighbouring solids. In rev-vdW-DF2's tests of this slab with Cl, CO and an adatom, a finer k-mesh than the energies' moved an energy of adsorption by up to 0.02 eV (0.9%), a wider cell (where the site was the same) by 0.02 eV (0.9%), and more held layers by 0.02 eV (1.2%), where the percentages are of those energies' mean size.", "method": "Plane-wave PAW DFT. rev-vdW-DF2 made the structures and vibrations, from starts that learned potentials proposed, and r²SCAN+rVV10, optB88-vdW and RPBE are single points on those structures. optB88-vdW is close kin to rev-vdW-DF2, so their agreement shows little, and RPBE has no dispersion, so it binds large fragments too weakly. A star marks what is adsorbed. Each fragment is alone in its cell on a clean face, where a film that grows is crowded and rough. Energies are electronic, with no zero-point energy unless they say so. The slab is Al48Ru36, with its lowest 48 atoms held, in a cell of 1.07 nm² by 27.5 Å, with a dipole correction. Its k-mesh is 2×2 shifted for structures and 3×3 for energies, which are extrapolated from a Gaussian smearing of 0.2 eV. Each energy had a search for lower electronic states. rev-vdW-DF2's also tested for a magnet, and the other methods have spin only where it found one. Free molecules and solids were relaxed in rev-vdW-DF2 too, in cells and meshes of their own, and each method has one cutoff for them and the slab. Atoms count as bonded within 1.22 times the sum of their covalent radii plus 0.1 Å, and hollows of different stacking aren't told apart. Wavenumbers are with the slab held still, so by the reduced mass the stretch of a bond to one of its atoms is too low, by up to about half where that atom is much the lighter.", "search": "The learned potential PET-MAD relaxed 112 starts, which were made by docking it at random sites. It then tried 96 changes to the lowest. Another learned potential relaxed 144 more starts. DFT relaxed 5 of the proposed structures.", "known_errors": ["Against 9 binding energies of H, O and small molecules on Ru, Rh and Ir, derived from measurements, the mean absolute error was 0.33 eV (29% of the mean size) in rev-vdW-DF2, 0.49 (43%) in r²SCAN+rVV10, 0.33 (29%) in optB88-vdW and 0.29 (25%) in RPBE. In rev-vdW-DF2, all of them were too strong. RPBE's error is mostly that of NH₃ and two alkanes, which it binds too weakly or not at all. In rev-vdW-DF2, 7 differences between them of over 0.2 eV (0.61 on average) were 25% off, and 100% had the right sign. So rev-vdW-DF2 missed our pass mark (0.2 eV and 25%, with differences under 50% off and 85% right in sign). Trends between faces are barely tested. No measured case had a halogen, a precursor or a large ligand, or was on Mo or a compound.", "In all 26 whole reactions that were checked against tabulated enthalpies (of metal halides, carbonyls and RuO₄), all four methods put the way from the gaseous precursor to the film too far uphill, by a mean 1.6 to 1.9 eV a molecule (47% to 57% of the mean size). Their spread doesn't show this error, and how it's shared among the steps is unknown.", "A random 75 early fragments were searched again, about three times as hard and from another seed. In rev-vdW-DF2 that found a state over 0.1 eV lower (3% of a mean formation energy) in 6 of them, by at most 0.8 eV. The larger ones among them had had about 50 to 65 starts on PET-MAD, where later ones have 112."], "first_starts_that_became_something_else_on_PET-MAD": {"AlH(Me-amd)* + H*": 10, "Al(Me-amd)* + 2 H*": 3}, "adsorption_energy_eV": {"reaction": "AlH2(Me-amd)(g) → AlH2(Me-amd)*", "rev-vdW-DF2": -2.48, "r²SCAN+rVV10": -2.73, "optB88-vdW": -2.49, "RPBE": -1.32, "range": "1.41 eV, 63% of their mean size (0.25 eV without RPBE)", "signs": "agree"}, "formation_energy_eV": {"reaction": "Al(solid) + 4 CH4(g) + 2 NH3(g) → AlH2(Me-amd)* + 5.5 H2(g)", "rev-vdW-DF2": 1.62, "r²SCAN+rVV10": 2.03, "optB88-vdW": 1.35, "RPBE": 3.66, "range": "2.31 eV, 107% of their mean size (0.68 eV without RPBE)", "signs": "agree"}, "desorption": {"about": "Whole, by detailed balance with an ideal gas, assuming that every collision sticks with no barrier, on 15 sites a nm². It may react sooner. The adsorbate's atoms vibrate harmonically on a rigid slab, with imaginary modes and those under 50 cm⁻¹ raised to that, which understates the entropy of what is loosely bound.", "°C": [200, 300, 400], "rev-vdW-DF2_zero_point_change_on_adsorbing_eV": 0.07, "free_energy_of_adsorption_at_10_Pa_eV": {"rev-vdW-DF2": [-0.91, -0.59, -0.28], "r²SCAN+rVV10": [-1.16, -0.84, -0.53], "optB88-vdW": [-0.92, -0.6, -0.29], "RPBE": [0.25, 0.57, 0.88]}, "log10_rate_constant_per_s": {"rev-vdW-DF2": [-5.8, -1.4, 1.7], "r²SCAN+rVV10": [-8.5, -3.6, -0.1], "optB88-vdW": [-5.9, -1.4, 1.7], "RPBE": [6.5, 8.8, 10.4], "range": [15.0, 12.4, 10.5], "range_without_RPBE": [2.7, 2.2, 1.8]}}, "in_rev-vdW-DF2": {"bonded": "Al to 4 Al and 1 Ru; N to 1 Al; H to 1 Al (×2)", "bonds_to_the_slab_Å": {"Al1–Ru(s)": [2.51], "Al1–Al(s)": [2.53, 2.56, 2.84, 2.89], "N12–Al(s)": [2.07], "H17–Al(s)": [1.82], "H18–Al(s)": [1.89]}, "own_bonds_Å": {"Al1–N6": 1.9, "C2–N6": 1.46, "N6–C7": 1.34, "C7–C8": 1.5, "C7–N12": 1.34, "N12–C13": 1.47, "Al1–H17": 1.73, "Al1–H18": 1.72}, "bader_charge_e": -0.5, "bader_charges_e": {"Al1": 2.14, "C2": 0.33, "N6": -1.4, "C7": 1.02, "C8": 0.01, "N12": -1.33, "C13": 0.32}, "work_function_eV": {"clean": 3.36, "with_it": 2.53}, "d_band_centre_of_the_bonded_atoms_when_clean_eV": -1.24, "largest_move_of_a_slab_atom_Å": 0.33, "wavenumbers_cm-1": "51 62 81 103 110 155 174 200 204 217 257 266 291 331 382 445 522 556 610 639 693 818 909 960 1002 1028 1081 1092 1098 1136 1149 1167 1344 1363 1365 1387 1400 1408 1416 1427 1433 1442 1450 1459 1511 2880 2906 2928 2948 2956 2976 3005 3018 3064", "poses_and_their_eV_above_it_on_the_structures_mesh": [["Al to 4 Al and 1 Ru; N to 1 Al; H to 1 Al (×2)", 0.0], ["Al to 4 Al and 1 Ru; N to 1 Al; H to 1 Al (×2)", 0.03]], "structure_Å": "Al1 0.00 0.00 1.57; C2 2.24 0.32 3.54; H3 2.06 0.30 4.63; H4 2.37 -0.71 3.19; H5 3.18 0.87 3.34; N6 1.11 0.90 2.82; C7 0.69 2.16 3.06; C8 1.32 2.95 4.17; H9 1.07 4.02 4.09; H10 2.41 2.85 4.12; H11 1.00 2.58 5.16; N12 -0.28 2.64 2.27; C13 -1.08 3.73 2.84; H14 -0.68 4.73 2.62; H15 -2.09 3.68 2.40; H16 -1.21 3.61 3.93; H17 0.45 -1.64 1.88; H18 -1.66 -0.12 1.97; Ru(s) 0.10 0.29 -0.93; Al(s) -2.12 -0.14 0.13; Al(s) 0.58 -1.97 0.09; Al(s) 2.30 0.74 -0.01; Al(s) -0.32 2.48 0.21"}, "run_times": ["a search for a fragment's poses with the learned potential PET-MAD (102 atoms): 1,093 s on 16 vCPUs (Intel Xeon).", "relaxations with a learned potential, and not DFT (102 atoms): 32 s on one shared H100.", "rev-vdW-DF2 relaxation of a slab, 6 runs (84 to 102 atoms): 28 to 725 s each on 16 vCPUs (AMD EPYC, Intel Xeon).", "rev-vdW-DF2 single point on a slab, with a search for lower electronic states, 3 runs (84 to 102 atoms): 16 to 229 s each on 16 vCPUs (AMD EPYC).", "r²SCAN+rVV10 single point on a slab, with a search for lower electronic states, 2 runs (84 to 102 atoms): 105 to 195 s each on 16 vCPUs (AMD EPYC, Intel Xeon).", "optB88-vdW single point on a slab, with a search for lower electronic states, 2 runs (84 to 102 atoms): 30 to 44 s each on 16 vCPUs (AMD EPYC).", "RPBE single point on a slab, with a search for lower electronic states, 2 runs (84 to 102 atoms): 25 to 32 s each on 16 vCPUs (AMD EPYC).", "rev-vdW-DF2 force constants of an adsorbate by finite differences in the DFT code, 3 runs (102 atoms): 546 to 1,795 s each on 16 vCPUs (AMD EPYC, Intel Xeon)."]}